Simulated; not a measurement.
{"formula": "Li4CrSnO6", "space_group": "C2", "property": "band gap", "method": {"name": "HSE06, without phonons or spin–orbit coupling, but for the values that name the coupling", "program": "dft", "known_error": "In our tests on 44 magnetic insulators of 3d metals, HSE06 missed the measured gap, mostly an edge of absorption, by 0.7 eV on average, and was usually too wide."}, "notes": ["The least direct gap is taken within one spin.", "HSE06's band edges were sought on its k-mesh, at points where the ground state's bands lie at or near their edges, and where its own levels pointed to a narrower gap. So a place that symmetry doesn't fix is usually taken from those bands, and is only rough.", "Excitations within a partly filled d shell can absorb light far below this gap.", "That is with the moments along c, and is only an estimate, since a magnet's band edges may be other states in the two methods.", "Coordinates of k are in the reciprocal axes of the conventional cell.", "The remaining notes are on the crystal's structure and ground state.", "r²SCAN+U can choose the wrong magnetic order, or give one to a crystal that really has none."], "caution": "The crystal's structure or ground state is in some doubt; see the notes after the results.", "structure": {"cell": {"a": 5.162, "b": 8.905, "c": 5.115, "beta": 109.36}, "sites": [["Li", "2a", 0, 0, 0], ["Li", "2a", 0, 0.3014, 0], ["Li", "2a", 0, 0.6835, 0], ["Li", "2b", 0, 0.8246, 0.5], ["Cr", "2b", 0, 0.1576, 0.5], ["Sn", "2b", 0, 0.4971, 0.5], ["O", "4c", 0.2188, 0.3231, 0.73], ["O", "4c", 0.2343, 0.0184, 0.729], ["O", "4c", 0.2403, 0.1572, 0.2686]], "relaxed_in": "r²SCAN+U (U = 1 eV on Cr)", "starting_structure": "a calculated one from the Open Quantum Materials Database"}, "values": {"band_gap_eV": 2.55, "gap_type": "indirect", "valence_top_at": "near k = (0.53, 0.06, −0.6)", "conduction_bottom_at": "zone-boundary point k = (0, 1, 0)", "least_direct_gap_eV": 2.59, "least_direct_gap_at": "zone-boundary point k = (0, 1, 0)", "band_gap_with_spin_orbit_eV": 2.55, "sizes_of_the_largest_moments_within_atomic_spheres_μB": {"Cr": 1.69}}, "ground_state": {"method": "r²SCAN+U", "program": "dft", "energy_above_hull_meV_per_atom": 36, "band_gap_eV": 0.92, "band_gap_with_spin_orbit_eV": 0.92, "magnetic_order": "ferromagnetic", "kind_of_order_is_decided_in_this_method": false}, "notes_on_the_results": {"notes": ["Both edges belong to the majority spin.", "Spin–orbit coupling doesn't change the gap in r²SCAN+U on this structure, and so is taken not to change HSE06's.", "The remaining notes are on the crystal's structure and ground state.", "The magnetic order is undecided, since the lowest states are too close to rank with confidence.", "The gap depends on the order: in r²SCAN+U and on the same k-points, another state, with opposed spins and no net moment, has a gap that is 0.20 eV wider."]}, "run_times": {"this_property": ["HSE06 single point with band energies (12 atoms, 4×4×4 k-mesh, bands at 3 k-points, spin-polarised): 21 s on 16 vCPUs (AMD EPYC)."]}}